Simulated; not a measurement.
{"formula": "Al2GeS", "space_group": "I-42d", "property": "lattice thermal conductivity", "of": {"temperature_K": 300}, "method": {"name": "the phonons' Boltzmann equation with three-phonon, four-phonon and isotope scattering, and wave-like tunnelling between branches, on forces from r²SCAN", "program": "The DFT code, phono3py 4.13 and FourPhonon 1.3, with our own scripts for the force constants", "known_error": "In our test of r²SCAN near 300 K on 44 crystals that are bonded in three dimensions, it lay typically 13% above single crystals' measured values and 50% above polycrystals', and one in ten was off by a factor of 2."}, "notes": ["The conductivity is a mean over directions, for the perfect lattice as it is at 0 K, whether or not that survives to this temperature.", "The force constants were fitted to the forces in 140 randomly displaced supercells, with Born charges found by perturbation theory with r²SCAN.", "The strongest bonds set the cubic forces' share, which says little of a loosely held atom.", "The carriers' medians are weighted by the heat that each mode carries, and that of the free path needn't be the product of the other two. These medians follow whichever modes still carry the heat, so more scattering can raise them.", "Branches are counted from the lowest at each wavevector.", "The phonons' mesh has 1,210 wavevectors, and a listed mode's share of the heat is that of all its equivalent wavevectors together. The modes nearest Γ also stand for the longer waves that the mesh misses, so their shares, and those of the lowest frequencies, depend on the mesh.", "Tunnelling between branches is in the conductivity, and is left out of the shares of the heat and of the medians.", "The crystal is taken as perfectly ordered, and any mixing of its elements on one kind of site, as in a solid solution, would usually lower the conductivity, and greatly if their masses differ widely.", "Wavevectors q are in the reciprocal axes of the conventional cell.", "The remaining notes are on the crystal's structure and ground state.", "The gap in r²SCAN is typically 20 to 30% too narrow, by our tests."], "structure": {"cell": {"a": 5.563, "c": 11.317}, "sites": [["Al", "8d", 0.2485, 0.25, 0.125], ["Ge", "4a", 0, 0, 0], ["S", "4b", 0, 0, 0.5]], "relaxed_in": "r²SCAN", "starting_structure": "a calculated one from the Alexandria database"}, "values": {"conductivity_W_per_m_K": 17, "conductivity_by_axis_W_per_m_K": {"a": 16, "b": 16, "c": 17}, "isotopically_pure_conductivity_W_per_m_K": 17, "conductivity_in_100_nm_grains_W_per_m_K": 7.1, "frequency_below_which_heat_is_carried_in_100_nm_grains_cm-1": {"50%": 80, "90%": 187}, "percent_of_heat_by_the_lowest_three_branches_in_100_nm_grains": 63, "lattice_thermal_diffusivity_mm2_per_s": 10, "isochoric_heat_capacity_MJ_per_m3_K": 1.66, "heat_carriers": {"median_free_path_nm": 150, "median_speed_km_per_s": 3.1, "median_lifetime_ps": 47, "percent_of_heat_capacity_that_carries_half_the_heat": 0.8}, "frequency_below_which_heat_is_carried_cm-1": {"50%": 51, "90%": 131}, "percent_of_heat_by_frequency_cm-1": {"0 to 40": 36, "40 to 60": 19, "60 to 80": 20, "80 to 100": 9, "100 to 120": 5, "120 to 140": 3, "140 to 160": 2, "160 to 180": 2, "over 180": 5}, "percent_of_heat_by_branch": {"1": 36, "2": 26, "3": 21, "4": 3, "5": 2, "6": 3, "7 to 24": 10}, "modes_that_carry_the_most_heat": [{"branch": 3, "at": "q = (1/11, 0, 0)", "equivalent_wavevectors": 4, "frequency_cm-1": 31, "speed_km_per_s": 5.6, "lifetime_ps": 220, "percent_of_heat": 6.0}, {"branch": 1, "at": "q = (1/11, 0, 0)", "equivalent_wavevectors": 4, "frequency_cm-1": 21, "speed_km_per_s": 3.9, "lifetime_ps": 300, "percent_of_heat": 3.9}, {"branch": 2, "at": "q = (1/11, 0, 0)", "equivalent_wavevectors": 4, "frequency_cm-1": 22, "speed_km_per_s": 3.9, "lifetime_ps": 300, "percent_of_heat": 3.8}, {"branch": 1, "at": "q = (1/11, 0, 1/5)", "equivalent_wavevectors": 8, "frequency_cm-1": 23, "speed_km_per_s": 2.9, "lifetime_ps": 290, "percent_of_heat": 3.6}, {"branch": 3, "at": "q = (0, 0, 1/5)", "equivalent_wavevectors": 2, "frequency_cm-1": 35, "speed_km_per_s": 5.9, "lifetime_ps": 160, "percent_of_heat": 2.7}, {"branch": 3, "at": "q = (1/11, 0, 1/5)", "equivalent_wavevectors": 8, "frequency_cm-1": 51, "speed_km_per_s": 6.0, "lifetime_ps": 47, "percent_of_heat": 2.5}, {"branch": 2, "at": "q = (1/11, 0, 1/5)", "equivalent_wavevectors": 8, "frequency_cm-1": 33, "speed_km_per_s": 4.0, "lifetime_ps": 90, "percent_of_heat": 2.2}, {"branch": 2, "at": "q = (1/11, 1/11, 1/5)", "equivalent_wavevectors": 8, "frequency_cm-1": 31, "speed_km_per_s": 3.0, "lifetime_ps": 170, "percent_of_heat": 2.1}], "heat_capacity_weighted_anharmonic_linewidth_percent_of_frequency": 0.71, "cubic_forces_at_classical_thermal_displacements_percent_of_harmonic": 18, "four_phonon_percent_of_heat_carrying_phonons_scattering": 7, "tunnelling_percent_of_conductivity": 1}, "ground_state": {"method": "r²SCAN", "program": "dft", "energy_above_hull_meV_per_atom": 41, "magnetic_order": "none"}, "notes_on_the_results": {"notes": ["The conductivity would be 8% higher without four-phonon scattering, and unchanged in the relaxation-time approximation.", "Our own correction for the longest sound waves, which phono3py's mesh samples poorly, gives 14% of the conductivity.", "The grains' walls are taken to scatter every phonon. The conductivity in grains includes 0.22 W/(m K) of tunnelling, which was calculated again with the walls' scattering added to the modes' widths.", "By the fitted force constants, the lowest optical mode at Γ is 104 cm⁻¹, moving the atoms mostly perpendicular to c, with 63% of its kinetic energy on Ge and 31% on Al; and the lowest mode of the waves that double the cell, at q = (1/2, 1/2, 0), is 76 cm⁻¹, with 68% of its kinetic energy on Ge and 26% on Al. A mode can be low because its atoms are heavy, so these shares needn't show which atom is held most loosely.", "A separate calculation of its harmonic spectrum, by frozen waves, found no imaginary mode at its own wavevectors."]}, "run_times": {"this_property": ["Drawing of randomly displaced supercells: 1 s on 4 vCPUs (Intel Xeon).", "r²SCAN single point, 113 runs: from 7 s (24 atoms, 9 k-points) to 63 s (40 atoms, 24 k-points) on 4 vCPUs, summing to 34 min.", "r²SCAN single point, 31 runs (40 atoms): from 5 s (9 k-points) to 16 s (12 k-points) on 16 vCPUs, summing to 4.8 min.", "r²SCAN DFPT permittivity and Born charges with their ground state (8 atoms, 5×5×5 k-mesh, further k-points of its own for the field's response): 28 s on 4 vCPUs (Intel Xeon 6975P-C).", "phono3py and FourPhonon, phonon Boltzmann transport with three-phonon scattering and randomly sampled four-phonon processes, after a fit of force constants to given forces (8 atoms, 1,210 three-phonon q-points): 3.0 min on 16 vCPUs (Intel Xeon).", "Together these used 4.4 vCPU-hours."]}}